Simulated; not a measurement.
{"formula": "La3Ga4AmO12", "space_group": "Pm", "property": "refractive index and optical absorption", "method": {"name": "r²SCAN by independent particles, moved to HSE06's gap, without excitons, local fields, phonons or spin–orbit coupling", "program": "dft", "known_error": "We have no test on magnets, and in our tests on 54 other crystals with direct gaps over 1.2 eV, it missed the refractive index measured below the gap by 3% on average."}, "notes": ["Spin–orbit coupling, which is left out, splits a partly filled f shell, and may change the gap and this spectrum markedly.", "The onsets share the error of HSE06's gap. We have no test on such magnets, and in our tests on four magnetic dioxides of actinides HSE06 missed the measured gap by 0.3 eV on average.", "Coordinates of k are in the reciprocal axes of the conventional cell.", "The remaining notes are on the crystal's structure and ground state.", "Nearly all the compounds of Am from which the hull is built are copies of like elements' compounds, so a missing competing phase is likelier than usual.", "A partly filled 5f shell has several states in r²SCAN, and a calculation can end in one that is up to 0.1 eV per atom above the lowest, with another gap and another ranking of the magnetic orders. In our tests against measurement, r²SCAN bound trivalent americium too weakly, by about 0.8 eV for each Am atom, and tetravalent by 0.4. So it can make americium divalent where it really isn't.", "The ground state's moments on americium are the spins alone, without the orbital moments that spin–orbit coupling brings. In trivalent americium, the usual kind, the orbital moment cancels the spin, so americium may really have no moment.", "r²SCAN puts the filled 5f levels of americium too high and the empty ones too low, so the real gap may be much wider than r²SCAN's, as it was by 1.5 to 2 eV in our tests of three dioxides.", "With spin–orbit coupling a gap in r²SCAN is usually too narrow, so it needn't be nearer the real one than the gap without.", "r²SCAN can choose the wrong magnetic order, or give one to a crystal that really has none."], "caution": "Some of these results are doubtful; see the notes after them.", "structure": {"cell": {"a": 5.498, "b": 7.79, "c": 5.488, "beta": 90.41}, "sites": [["La", "1a", 0, 0, 0], ["La", "1a", 0.4976, 0, 0.4887], ["La", "1b", 0.553, 0.5, 0.4991], ["Ga", "2c", 0.0258, 0.2515, 0.4942], ["Ga", "2c", 0.528, 0.2514, 0.9946], ["Am", "1b", 0.06, 0.5, 0.9896], ["O", "1a", 0.0372, 0, 0.5599], ["O", "1a", 0.5363, 0, 0.9276], ["O", "1b", 0.013, 0.5, 0.4176], ["O", "1b", 0.5136, 0.5, 0.0598], ["O", "2c", 0.2416, 0.2187, 0.2102], ["O", "2c", 0.3094, 0.2868, 0.7123], ["O", "2c", 0.741, 0.2129, 0.2796], ["O", "2c", 0.8153, 0.2889, 0.7819]], "relaxed_in": "r²SCAN", "starting_structure": "a guess, made by putting other elements into another crystal's structure, with its cell estimated from like compounds, by learned potentials and a fit to DFT's volumes"}, "values": {"refractive_index_at_long_wavelengths": 1.98, "electronic_permittivity": 3.92, "refractive_index_at_589_nm": 2.01, "refractive_index_at_589_nm_by_polarisation": {"along b": 1.99, "at 8° from a": 2.0, "nearly perpendicular to the ab plane": 2.02}, "birefringence_at_long_wavelengths": 0.022, "birefringence_at_589_nm": 0.027, "abbe_number": 50, "onset_of_direct_absorption_at_1_per_μm_eV": 3.59, "onset_above_band_gap_eV": 0.26, "onset_of_direct_absorption_at_10_per_μm_eV": 3.63, "direct_absorption_at_589_nm_per_μm": 0, "efficiency_of_an_ideal_solar_cell_0.5_μm_thick_by_direct_absorption_percent": 0.7}, "ground_state": {"method": "r²SCAN", "program": "dft", "energy_above_hull_meV_per_atom": 13, "magnetic_order": "ferromagnetic", "kind_of_order_is_decided_in_this_method": false}, "notes_on_the_results": {"notes": ["Every transition is moved up by 2.72 eV, which makes the least direct gap 3.44 eV, as in HSE06. The band gap in HSE06 is 3.32 eV, and without phonons nothing is absorbed between the two. The calculated cell is nearly 2 copies of a smaller one, whose bands it folds together, so the least direct gap here may be an indirect gap of that smaller cell.", "The transition across r²SCAN's least direct gap, at the zone-boundary point k = (0.5, 0, −0.5) in this cell's folded zone, is forbidden or nearly so: its Kane energy 2|p|²/m is under 0.01 eV. No transition at that point up to 3.0 eV higher has a mean Kane energy of 1 eV.", "Some polarisation reaches 1 per μm at 3.58 eV, and each has done so by 5.23 eV. But they don't all reach it at once until 5.42 eV.", "Up to 10 eV, the mean ε₂, smoothed by 0.1 eV, has peaks of 0.50 at 3.7 eV, 0.52 at 6.8 eV and 4.6 at 8.8 eV.", "The shift exceeds the gap that it corrects, so the strength of the absorption near the edge is uncertain. Where that absorption is strong, the index is uncertain too, even at long wavelengths. In a magnet one shift for all transitions is crude, and those within an ion's own shell, which colour many such crystals, are missing. With Am, spin–orbit coupling could lower the edge by anything from almost nothing to about 1.2 eV, and no value from this spectrum is corrected for that. If p, d or f levels of Am form a band edge, spin–orbit coupling mixes them, which can brighten a weak or forbidden transition, though not one that parity forbids, and can shrink the spread between polarisations. r²SCAN misplaces the f levels of La and Am, so the transitions from or to them are unreliable.", "The remaining notes are on the crystal's structure and ground state.", "The magnetic order is undecided, since the lowest states are too close to rank with confidence."]}, "run_times": {"this_property": ["HSE06 single point, 2 runs (20 atoms, 32 k-points, spin-polarised): 4.1 to 5.4 min each on 16 vCPUs (Intel Xeon).", "PBEsol+U single point, 2 runs (20 atoms, 12 k-points, spin-polarised): 15 to 55 s each on 4 vCPUs (Intel Xeon).", "PBEsol+U search for the lowest filling of the orbitals (20 atoms, 12 k-points, spin-polarised, light settings): 1.9 min on 4 vCPUs (Intel Xeon).", "r²SCAN single point with independent-particle optics, 2 runs (20 atoms, 200 k-points, spin-polarised): 3.8 min (1 k-point for the optics, 74 empty bands) and 31 min (102 empty bands, k·p interpolation between the k-points) on 16 vCPUs (Intel Xeon).", "Together these used 12 vCPU-hours."]}}